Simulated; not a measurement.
{"step": "CCCHCHCCHO* + O* → CCCHCHCCO* + OH*", "face": "Mo(111)", "about": "Part of a network of reactions for the thermal atomic layer deposition of Mo on itself. The slab was cut from the crystal at rev-vdW-DF2's lattice (a = 3.149 Å), and is 9.7 Å thick, with its lowest 50% of atoms held. In rev-vdW-DF2 its surface energy is 8% above that of the lowest face that was tried, (110). In rev-vdW-DF2's tests of this slab with Cl, CO and an adatom, a finer k-mesh than the energies' moved an energy of adsorption by up to 0.03 eV (1.5%), a wider cell (where the site was the same) by 0.010 eV (0.6%), and more held layers by 0.06 eV (3.7%), where the percentages are of those energies' mean size.", "method": "Plane-wave PAW DFT in our DFT code. rev-vdW-DF2 made the structures and vibrations, from starts that learned potentials proposed, and r²SCAN+rVV10, optB88-vdW and RPBE are single points on those structures. optB88-vdW is close kin to rev-vdW-DF2, so their agreement shows little, and RPBE has no dispersion, so it binds large fragments too weakly. A star marks what is adsorbed. Each fragment is alone in its cell on a clean face, where a film that grows is crowded and rough. Energies are electronic, with no zero-point energy unless they say so. The slab is Mo84, with its lowest 42 atoms held, in a cell of 1.20 nm² by 25 Å, with a dipole correction. Its k-mesh is 2×2 shifted for structures and 3×3 shifted for energies, which are extrapolated from a Gaussian smearing of 0.2 eV. Each energy had a search for lower electronic states. rev-vdW-DF2's also tested for a magnet, and the other methods have spin only where it found one. Wavenumbers are with the slab held still, so by the reduced mass the stretch of a bond to one of its atoms is too low, by up to about half where that atom is much the lighter. Reactants and products are each at their lowest found, and apart, from runs that aren't among those timed here. Atoms count as bonded within 1.22 times the sum of their covalent radii plus 0.1 Å, and hollows of different stacking aren't told apart.", "search": "The learned potential PET-MAD began 18 scans and 40 guesses with the bonds half made, and refined the lowest, which it also tried at 24 other places. Another learned potential climbed from 32 copies of the lowest tops. DFT tried 2 of the lowest paths, and a lower one may exist. Moves between sites and conformers are taken to be faster than the step. One calculator jumped between all these structures, which is the likely cause of any warning on its trajectory's energy.", "known_errors": ["Against 15 barriers of small molecules on Ru, Rh, Ir and NiAl, derived from measurements (three are those of functionals that match molecular beams, one of them RPBE), the mean absolute error was 0.41 eV (46% of the mean size) in rev-vdW-DF2, 0.50 (55%) in r²SCAN+rVV10, 0.35 (39%) in optB88-vdW and 0.16 (18%) in RPBE. On average rev-vdW-DF2 put the 7 from the gas 0.56 eV (77%) too low, the 5 splittings on the surface 0.29 eV (31%) too low and the 3 recombinations 0.28 eV (22%) too high. In rev-vdW-DF2, 29 differences between them of over 0.2 eV (0.87 on average) were 58% off, and 86% had the right sign. So rev-vdW-DF2 missed our pass mark (0.2 eV and 25%, with differences under 50% off and 85% right in sign). RPBE met it. Trends between faces are barely tested. No measured case had a halogen, a precursor or a large ligand, or was on Mo or a silicide.", "A random 162 steps were searched again on PET-MAD alone, about three times as hard and from another seed. In rev-vdW-DF2 its top was over 0.1 eV lower (about 14% of a typical barrier) in 24, and that much higher in 11. Only 10 of the lower ones were converged saddles that lead to the products, and those were at most 0.5 eV lower.", "As a test of the program alone, VASP made r²SCAN+rVV10 single points on the same structures for 1099 steps of smaller fragments without spin. Its barriers differed from our DFT code's by a mean 0.004 eV (0.6% of their mean size), and by at most 0.03."], "outcome": "The top is a saddle that was converged on DFT's forces, with a negative curvature along its mode. DFT relaxations from its two sides gave the structures before and after it. Those could stop at 0.05 eV/Å, so either may be a shelf and no true minimum.", "top_above_the_reactants_eV": {"rev-vdW-DF2": 1.05, "r²SCAN+rVV10": 1.08, "optB88-vdW": 1.18, "RPBE": 0.97, "range": "0.21 eV, 20% of their mean size (0.13 eV without RPBE)"}, "reaction_energy_eV": {"rev-vdW-DF2": 0.05, "r²SCAN+rVV10": -0.01, "optB88-vdW": 0.13, "RPBE": -0.14, "range": "0.27 eV, of values near zero (0.14 eV without RPBE)", "signs": "differ, but only by RPBE's"}, "rates": {"about": "By transition-state theory, at kT/h over the highest in free energy of the top and the two sides, with no tunnelling, diffusion or count of equivalent paths. Where two fragments meet, a constant is per site, and is to be multiplied by both coverages. The adsorbate's atoms vibrate harmonically on a rigid slab, with imaginary modes and those under 50 cm⁻¹ raised to that, which understates the entropy of what is loosely bound.", "°C": [200, 300, 400], "forward": {"rev-vdW-DF2_zero_point_change_to_the_top_eV": -0.17, "rev-vdW-DF2_prefactor_over_the_top_at_300_°C_per_s": "1.2e+13", "log10_rate_constant_per_s": {"rev-vdW-DF2": [3.6, 5.3, 6.5], "r²SCAN+rVV10": [3.2, 5.0, 6.3], "optB88-vdW": [2.2, 4.1, 5.5], "RPBE": [4.5, 6.0, 7.1], "range": [2.3, 1.9, 1.6], "range_without_RPBE": [1.4, 1.2, 1.0]}}, "backward": {"rev-vdW-DF2_zero_point_change_to_the_top_eV": -0.14, "rev-vdW-DF2_prefactor_over_the_top_at_300_°C_per_s": "3.7e+12", "log10_rate_constant_per_s": {"rev-vdW-DF2": [3.4, 5.0, 6.1], "r²SCAN+rVV10": [2.4, 4.2, 5.5], "optB88-vdW": [2.9, 4.6, 5.8], "RPBE": [2.3, 4.1, 5.4], "range": [1.1, 0.9, 0.7], "range_without_RPBE": [1.0, 0.8, 0.6]}}}, "in_rev-vdW-DF2": {"apart": {"CCCHCHCCHO*": "C to 4 Mo (×2); C to 1 Mo (×3); C to 3 Mo; O to 2 Mo", "O*": "O to 4 Mo", "CCCHCHCCO*": "C to 4 Mo (×4); C to 1 Mo (×2); O to 1 Mo", "OH*": "O to 2 Mo"}, "along_the_path": {"before": {"eV_against_the_top_on_the_structures_mesh": -0.85, "parting_C8–H9_Å": 1.15, "forming_H9–O11_Å": 2.28, "bonded": "C to 4 Mo (×4); C to 1 Mo (×2); O to 1 Mo; O to 2 Mo"}, "top": {"eV_against_the_top_on_the_structures_mesh": 0.0, "parting_C8–H9_Å": 1.53, "forming_H9–O11_Å": 1.34, "bonded": "C to 4 Mo (×4); C to 1 Mo (×2); H to 1 Mo; O to 1 Mo; O to 2 Mo"}, "after": {"eV_against_the_top_on_the_structures_mesh": -1.15, "parting_C8–H9_Å": 2.91, "forming_H9–O11_Å": 0.97, "bonded": "C to 4 Mo (×4); C to 1 Mo (×2); O to 1 Mo; O to 2 Mo"}}, "at_the_top": {"bonds_to_the_slab_Å": {"C1–Mo(s)": [2.18, 2.19, 2.19, 2.26], "C2–Mo(s)": [2.27, 2.28, 2.46, 2.5], "C3–Mo(s)": [2.32], "C5–Mo(s)": [2.33], "C7–Mo(s)": [2.24, 2.34, 2.49, 2.55], "C8–Mo(s)": [2.34, 2.42, 2.46, 2.49], "H9–Mo(s)": [1.97], "O10–Mo(s)": [2.01], "O11–Mo(s)": [1.95, 2.11]}, "own_bonds_Å": {"C1–C2": 1.46, "C2–C3": 1.45, "C3–C5": 1.43, "C5–C7": 1.45, "C7–C8": 1.51, "C8–O10": 1.36}, "bader_charge_e": -3.91, "bader_charges_e": {"C1": -0.93, "C2": -0.53, "C3": -0.14, "C5": -0.14, "C7": -0.55, "C8": 0.03, "O10": -1.03, "O11": -1.04}, "work_function_eV": {"clean": 4.27, "with_it": 4.47}, "d_band_centre_of_the_bonded_atoms_when_clean_eV": -0.17, "largest_move_of_a_slab_atom_Å": 0.23, "wavenumbers_cm-1": "1582i 175 208 230 255 271 316 322 338 356 373 399 422 457 471 531 555 648 710 768 805 833 897 936 1032 1062 1120 1162 1316 1336 1352 3038 3053", "structure_Å": "C1 0.00 0.00 0.48; C2 -1.38 -0.39 0.76; C3 -1.86 -1.23 1.85; H4 -1.19 -1.52 2.66; C5 -3.22 -1.67 1.88; H6 -3.55 -2.31 2.70; C7 -4.17 -1.31 0.84; C8 -5.56 -1.90 0.90; H9 -6.89 -1.22 1.24; O10 -5.77 -2.97 1.72; O11 -8.23 -1.36 1.22; Mo(s) -0.55 -0.68 -1.53; Mo(s) 1.20 1.40 -0.69; Mo(s) -1.34 1.76 0.04; Mo(s) -9.85 -0.99 0.20; Mo(s) -3.10 -0.07 -0.69; Mo(s) -2.16 -2.66 0.06; Mo(s) -4.74 -2.11 -1.45; Mo(s) -5.55 0.41 0.05; Mo(s) -7.28 -1.58 -0.66; Mo(s) -6.32 -4.06 0.12"}}, "run_times": ["a search for a fragment's poses with the learned potential PET-MAD (94 atoms): 851 s on 16 vCPUs (Intel Xeon).", "a search for a step's saddles with the learned potential PET-MAD (95 atoms): 1,439 s on 16 vCPUs (AMD EPYC).", "rev-vdW-DF2 search for a saddle and its ends in our DFT code, with the learned potential PET-MAD choosing the steps (95 atoms): 1,235 s on 16 vCPUs (Intel Xeon).", "rev-vdW-DF2 relaxation of a slab in our DFT code (84 atoms): 71 s on 16 vCPUs (Intel Xeon).", "rev-vdW-DF2 single point on a slab in our DFT code, with a search for lower electronic states, 3 runs (84 to 95 atoms): 55 to 929 s each on 16 vCPUs (AMD EPYC, Intel Xeon).", "r²SCAN+rVV10 single point on a slab in our DFT code, with a search for lower electronic states, 2 runs (84 to 95 atoms): 183 to 341 s each on 16 vCPUs (AMD EPYC, Intel Xeon).", "optB88-vdW single point on a slab in our DFT code, with a search for lower electronic states, 2 runs (84 to 95 atoms): 81 to 95 s each on 16 vCPUs (AMD EPYC, Intel Xeon).", "RPBE single point on a slab in our DFT code, with a search for lower electronic states, 2 runs (84 to 95 atoms): 168 to 182 s each on 16 vCPUs (Intel Xeon).", "searches for saddles and their ends with a learned potential, and not DFT (95 atoms): 25 s on one shared H100.", "rev-vdW-DF2 force constants of an adsorbate by finite differences in our DFT code, 2 runs (95 atoms): 1,023 to 1,585 s each on 16 vCPUs (AMD EPYC, Intel Xeon)."]}